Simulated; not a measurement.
{"material": "amorphous SiO₂/largely crystalline HfO₂ with an oxide layer of 75% W and 25% Sr", "family": "dipole layers between amorphous silica and largely crystalline hafnia", "design": {"dopant": "W", "codopant": "Sr", "share": 25}, "added_cations_1e14_per_cm2": {"Sr": 1.81, "W": 5.44}, "method": "Learned potentials made this structure. NEP89 quenched the two films, and PET-MAD relaxed them, and then, with every mass set to 25 u, melted the middle of the stack at 5000 K, held it at 3200 K for 4.5 ps, cooled it to 1400 K in 9 ps and then to 100 K, and relaxed it. r²SCAN at 500 eV (PAW, Γ point, dipole correction) then relaxed it for up to 12 steps, towards 0.12 eV/Å. Atoms tagged 0 stayed where the potentials put them, and those tagged 2 moved as one body. The undoped stacks' and crystalline oxides' values were calculated beforehand in the DFT code, with the same PAW files. A threshold shift is the vacuum step of a blank, which is the same stack with a layer of HfO₂, less this stack's.", "check_against_measurements": "This method missed its check: for six elements, differences between mean shifts were 0.32 V off, where 0.25 was allowed and predicting no change gives 0.44. That supports a large change's direction, and not its size. The other quantities are unchecked. Measured with Sr alone, in other stacks: the most negative of five caps of unknown dose (Kirsch et al., Applied Physics Letters, 2008), whose shifts were 0.25 to 0.6 V in size (Sivasubramani et al., VLSI Symposium 2007). No measured shift was compared for W.", "limits": "There is no silicon channel, gate metal or fixed charge, and the layer was put at the interface by hand. The potentials have no explicit long-range electrostatics. PET-MAD's energies favour large dipoles more than r²SCAN's do, so it probably exaggerates differences between layers. The slab's free faces can set its gap. The melt's height is fixed by an assumed volume for each oxide, which the added thickness mostly repeats.", "note": "This is one small glass. Its step scatters from glass to glass by 0.6 to 1.2 V, depending on the layer, so only the mean of many is a prediction. A state's shares are as the DFT code divides it among the atoms, and another division would give other shares.", "zero_of_the_shifts": "The blank only adds HfO₂ to HfO₂, which should shift nothing, yet its vacuum step lies 0.26 ± 0.05 V from that of the stack with no layer, for an unknown cause. So the zero of these shifts is unsure by about that much, and those from the blank were mostly more negative than the measured ones.", "threshold_shift_of_all_cells_V": {"mean": -0.501, "standard_error": 0.077, "cells": 128, "mean_from_the_stack_with_no_layer": -0.236}, "r2SCAN": {"vacuum_step_hafnia_less_silica_eV": -0.589, "slab_gap_eV": 3.098, "highest_filled_state_shares": {"O": 0.95, "Si": 0.0, "Hf": 0.05, "Sr": 0.0, "W": 0.0}, "lowest_empty_state_shares": {"O": 0.39, "Si": 0.02, "Hf": 0.02, "Sr": 0.0, "W": 0.57}, "threshold_shift_V": -1.019, "largest_force_left_eV_per_angstrom": 0.093, "dopants": {"Sr": {"effective_coordination_number": 5.45, "oxygen_bond_angstrom": 2.489, "share_of_its_oxygens_on_Si": 0.25, "share_of_its_oxygens_on_Hf": 0.33}, "W": {"effective_coordination_number": 4.46, "oxygen_bond_angstrom": 1.826, "share_of_its_oxygens_on_Si": 0.28, "share_of_its_oxygens_on_Hf": 0.52}}, "Si_O_Si_bridges": 43, "oxygens_on_one_Si": 10, "O_O_bonds": 0}, "structure_from_the_learned_potentials": {"cell_angstrom": [10.5, 10.5, 30.0], "elements": "O O O Si O Si O Si O O O Si Si O Si O Si O O Si O O O Si Si O O O Si Si O Si O Si O Si O Si O Si O O Si O Si O O O O Si O O O O O O O O O O Si O Si O Si O O O O O Si O Hf Hf O Hf O O O O O O Hf O Hf Hf O Hf O Hf O O O O O Hf Hf Hf O O Hf O Hf O O O O Hf Hf O O O Hf O O O Hf O O Hf O O O Hf O O O O O O Hf O Hf O O O Hf O O Hf O O Hf O O Sr O O O Sr O W O O O O O O O W O W O O O W O O W O W O", "tags": "1110100110100011111010010000001110010101011001001011010100111100100011102221121221221211112211121112121211212121221211222122212121112122121212211111111111111111111111111111", "positions_angstrom": [[3.031, 5.595, 9.85], [3.016, 1.245, 11.524], [4.624, 0.423, 9.711], [3.048, 6.274, 8.335], [6.103, 6.05, 9.862], [3.704, 4.766, 5.87], [3.866, 1.414, 7.381], [5.794, 0.196, 13.053], [0.97, 10.312, 12.045], [5.513, 8.206, 5.256], [10.112, 6.286, 15.355], [8.765, 9.824, 6.188], [5.03, 0.634, 8.197], [2.208, 0.648, 5.432], [2.399, 10.251, 11.339], [6.43, 9.427, 12.298], [5.656, 7.26, 8.88], [6.667, 1.188, 17.559], [8.295, 1.628, 9.798], [8.962, 6.721, 6.379], [3.763, 4.39, 12.21], [8.94, 5.704, 7.659], [10.147, 10.12, 5.344], [3.305, 4.196, 10.644], [7.987, 1.631, 8.175], [7.657, 6.452, 5.409], [0.04, 3.918, 8.816], [5.44, 9.821, 7.306], [5.764, 9.775, 5.699], [8.961, 4.293, 8.456], [8.302, 8.388, 16.048], [6.273, 8.167, 11.332], [2.232, 9.854, 9.775], [3.611, 1.467, 5.78], [2.461, 5.691, 5.267], [5.057, 4.331, 13.213], [8.666, 0.412, 7.378], [8.798, 1.691, 11.361], [1.766, 6.825, 7.514], [0.914, 10.328, 8.968], [6.324, 6.992, 7.453], [5.549, 1.323, 11.927], [4.415, 1.579, 10.808], [6.371, 1.542, 8.248], [6.106, 6.777, 5.847], [8.943, 0.162, 11.86], [8.414, 3.063, 7.526], [5.112, 5.533, 5.444], [10.173, 9.684, 9.789], [1.471, 6.856, 5.905], [6.1, 8.561, 9.781], [0.865, 1.466, 9.043], [4.819, 0.511, 5.104], [1.872, 3.497, 10.598], [8.879, 8.308, 6.784], [6.844, 0.73, 14.163], [3.632, 4.993, 7.491], [3.628, 3.132, 5.458], [3.416, 9.176, 11.94], [10.166, 2.543, 11.189], [10.113, 9.58, 11.457], [6.348, 4.8, 12.288], [1.202, 9.896, 5.85], [1.726, 8.403, 5.371], [7.21, 2.337, 14.031], [1.096, 9.805, 7.455], [4.09, 7.516, 8.534], [7.354, 10.024, 5.371], [8.011, 2.467, 12.594], [4.409, 3.072, 10.157], [0.602, 2.82, 9.898], [10.402, 6.494, 5.638], [4.078, 9.458, 24.462], [9.334, 9.453, 24.474], [5.224, 0.705, 24.896], [3.095, 9.507, 20.771], [9.342, 6.742, 18.195], [0.298, 2.453, 23.078], [4.219, 0.737, 20.966], [5.55, 5.957, 23.077], [5.22, 4.208, 24.892], [4.208, 7.762, 21.102], [4.074, 5.954, 24.462], [8.08, 2.453, 22.891], [5.729, 0.662, 19.465], [1.415, 0.705, 23.36], [6.899, 4.145, 21.255], [0.393, 7.822, 19.366], [1.795, 2.35, 19.076], [8.055, 5.997, 20.828], [0.301, 9.455, 23.079], [8.076, 5.957, 22.891], [1.742, 0.751, 21.244], [9.257, 4.594, 20.217], [1.238, 5.827, 19.333], [1.41, 7.704, 23.356], [2.791, 6.074, 20.732], [3.002, 2.417, 20.7], [3.441, 7.131, 18.94], [2.784, 0.71, 24.835], [0.288, 0.653, 19.731], [10.477, 7.699, 24.89], [0.405, 3.964, 19.221], [5.22, 7.705, 24.893], [7.232, 3.206, 19.025], [6.952, 0.85, 21.069], [8.038, 0.705, 24.853], [5.53, 7.861, 19.531], [4.075, 2.454, 24.464], [5.375, 7.75, 14.74], [2.823, 5.952, 22.873], [4.451, 9.615, 19.137], [1.412, 4.203, 23.357], [2.829, 9.466, 22.875], [9.291, 0.754, 16.48], [5.555, 9.458, 23.083], [8.389, 2.485, 20.756], [8.86, 1.357, 18.973], [2.781, 4.206, 24.831], [9.332, 2.451, 24.474], [0.295, 5.952, 23.074], [9.393, 7.537, 20.798], [8.035, 7.706, 24.848], [6.666, 4.206, 23.374], [10.477, 4.202, 24.892], [4.743, 2.543, 19.398], [2.828, 2.453, 22.874], [6.55, 5.97, 19.403], [2.781, 7.707, 24.825], [9.488, 0.454, 21.26], [8.337, 9.378, 20.719], [3.276, 6.362, 16.255], [9.33, 5.951, 24.473], [5.46, 7.566, 17.454], [8.034, 4.204, 24.848], [8.084, 9.463, 22.892], [5.384, 6.068, 16.123], [10.482, 0.702, 24.895], [6.882, 7.772, 21.235], [6.67, 0.706, 23.377], [1.592, 7.74, 21.176], [5.554, 2.455, 23.084], [6.665, 7.706, 23.374], [9.075, 5.259, 12.003], [7.398, 5.726, 16.151], [6.137, 9.65, 16.24], [2.714, 7.473, 13.864], [3.511, 9.223, 16.459], [4.573, 10.102, 13.96], [0.502, 6.429, 13.145], [10.06, 8.133, 12.04], [7.563, 5.484, 11.178], [6.906, 9.397, 19.248], [5.717, 3.0, 13.86], [4.742, 5.262, 14.423], [1.168, 7.86, 17.349], [9.694, 3.364, 17.614], [8.045, 4.382, 9.768], [7.636, 7.304, 11.511], [8.412, 2.001, 17.223], [5.062, 7.296, 12.064], [4.188, 8.244, 13.43], [1.671, 9.545, 19.343], [7.85, 2.775, 15.441], [4.331, 4.734, 20.422], [8.842, 6.785, 16.462], [9.7, 9.446, 19.187], [1.873, 4.184, 21.184], [2.942, 7.778, 17.264], [5.209, 4.606, 17.623], [5.723, 4.202, 19.282], [10.36, 2.555, 20.523]]}, "structure_after_r2SCAN": {"cell_angstrom": [10.5, 10.5, 30.0], "elements": "O O O Si O Si O Si O O O Si Si O Si O Si O O Si O O O Si Si O O O Si Si O Si O Si O Si O Si O Si O O Si O Si O O O O Si O O O O O O O O O O Si O Si O Si O O O O O Si O Hf Hf O Hf O O O O O O Hf O Hf Hf O Hf O Hf O O O O O Hf Hf Hf O O Hf O Hf O O O O Hf Hf O O O Hf O O O Hf O O Hf O O O Hf O O O O O O Hf O Hf O O O Hf O O Hf O O Hf O O Sr O O O Sr O W O O O O O O O W O W O O O W O O W O W O", "tags": "1110100110100011111010010000001110010101011001001011010100111100100011102221121221221211112211121112121211212121221211222122212121112122121212211111111111111111111111111111", "positions_angstrom": [[3.0, 5.622, 9.841], [3.039, 1.318, 11.514], [4.608, 0.463, 9.705], [3.048, 6.274, 8.335], [6.09, 6.05, 9.866], [3.704, 4.766, 5.87], [3.866, 1.414, 7.381], [5.817, 0.271, 13.01], [0.997, 10.349, 12.015], [5.513, 8.206, 5.256], [9.756, 6.631, 15.376], [8.765, 9.824, 6.188], [5.03, 0.634, 8.197], [2.208, 0.648, 5.432], [2.416, 10.335, 11.291], [6.453, 9.469, 12.308], [5.655, 7.264, 8.884], [6.284, 1.626, 17.492], [8.3, 1.654, 9.792], [8.962, 6.721, 6.379], [3.726, 4.498, 12.201], [8.94, 5.704, 7.659], [10.147, 10.12, 5.344], [3.296, 4.239, 10.646], [7.987, 1.631, 8.175], [7.657, 6.452, 5.409], [0.04, 3.918, 8.816], [5.44, 9.821, 7.306], [5.764, 9.775, 5.699], [8.961, 4.293, 8.456], [7.912, 8.738, 15.986], [6.275, 8.214, 11.336], [2.233, 9.929, 9.736], [3.611, 1.467, 5.78], [2.461, 5.691, 5.267], [4.984, 4.459, 13.242], [8.666, 0.412, 7.378], [8.784, 1.754, 11.361], [1.766, 6.825, 7.514], [0.896, 10.363, 8.952], [6.324, 6.992, 7.453], [5.616, 1.363, 11.846], [4.438, 1.642, 10.788], [6.371, 1.542, 8.248], [6.106, 6.777, 5.847], [8.958, 0.239, 11.884], [8.414, 3.063, 7.526], [5.112, 5.533, 5.444], [10.167, 9.726, 9.791], [1.471, 6.856, 5.905], [6.092, 8.576, 9.775], [0.839, 1.495, 9.012], [4.819, 0.511, 5.104], [1.889, 3.497, 10.571], [8.879, 8.308, 6.784], [6.816, 0.859, 14.138], [3.632, 4.993, 7.491], [3.628, 3.132, 5.458], [3.487, 9.271, 11.807], [10.17, 2.573, 11.189], [10.111, 9.645, 11.461], [6.322, 4.958, 12.385], [1.202, 9.896, 5.85], [1.726, 8.403, 5.371], [7.116, 2.476, 13.977], [1.096, 9.805, 7.455], [4.09, 7.516, 8.534], [7.354, 10.024, 5.371], [7.966, 2.574, 12.55], [4.429, 3.144, 10.163], [0.605, 2.836, 9.894], [10.402, 6.494, 5.638], [3.592, 9.962, 24.467], [8.849, 9.957, 24.479], [4.739, 1.209, 24.901], [2.635, 10.015, 20.784], [8.978, 7.202, 18.176], [-0.188, 2.957, 23.083], [3.77, 1.226, 20.954], [5.064, 6.461, 23.082], [4.735, 4.712, 24.896], [3.74, 8.247, 21.1], [3.588, 6.459, 24.467], [7.595, 2.957, 22.896], [5.274, 1.128, 19.445], [0.93, 1.209, 23.365], [6.389, 4.633, 21.258], [-0.03, 8.326, 19.349], [1.357, 2.87, 19.114], [7.597, 6.506, 20.845], [-0.185, 9.959, 23.084], [7.59, 6.461, 22.896], [1.287, 1.26, 21.253], [8.778, 5.08, 20.254], [0.798, 6.334, 19.353], [0.924, 8.208, 23.361], [2.332, 6.558, 20.742], [2.575, 2.946, 20.71], [3.068, 7.497, 18.939], [2.298, 1.214, 24.84], [-0.162, 1.146, 19.75], [9.992, 8.204, 24.894], [-0.034, 4.468, 19.285], [4.734, 8.21, 24.898], [6.743, 3.631, 19.073], [6.478, 1.312, 21.065], [7.553, 1.21, 24.858], [5.07, 8.327, 19.535], [3.589, 2.959, 24.469], [5.204, 7.942, 14.765], [2.338, 6.456, 22.878], [3.99, 10.078, 19.13], [0.926, 4.707, 23.362], [2.343, 9.97, 22.879], [9.028, 1.1, 16.639], [5.07, 9.962, 23.088], [7.923, 2.959, 20.78], [8.337, 1.777, 19.04], [2.295, 4.71, 24.835], [8.846, 2.955, 24.479], [-0.19, 6.456, 23.079], [8.924, 8.024, 20.762], [7.549, 8.21, 24.852], [6.18, 4.71, 23.378], [9.992, 4.706, 24.897], [4.275, 2.979, 19.359], [2.342, 2.957, 22.878], [6.048, 6.426, 19.462], [2.296, 8.211, 24.83], [9.034, 0.937, 21.285], [7.877, 9.884, 20.708], [2.922, 6.712, 16.187], [8.844, 6.455, 24.478], [5.002, 7.939, 17.45], [7.548, 4.708, 24.852], [7.598, 9.967, 22.897], [5.024, 6.35, 16.171], [9.996, 1.206, 24.899], [6.417, 8.278, 21.233], [6.184, 1.21, 23.382], [1.132, 8.23, 21.171], [5.069, 2.959, 23.088], [6.179, 8.21, 23.379], [9.057, 5.328, 12.036], [7.041, 6.05, 16.257], [5.776, 10.003, 16.275], [2.612, 7.656, 13.732], [3.192, 9.565, 16.363], [4.534, 10.235, 13.862], [0.385, 6.54, 13.291], [10.022, 8.202, 12.042], [7.547, 5.514, 11.2], [6.45, 9.861, 19.209], [5.59, 3.061, 13.769], [4.629, 5.349, 14.482], [0.88, 8.296, 17.373], [9.27, 3.758, 17.691], [8.064, 4.414, 9.786], [7.632, 7.335, 11.468], [8.066, 2.359, 17.251], [5.066, 7.357, 12.082], [4.128, 8.371, 13.355], [1.223, 10.048, 19.357], [7.69, 3.034, 15.363], [3.792, 5.049, 20.534], [8.466, 7.156, 16.453], [9.255, 9.934, 19.194], [1.328, 4.679, 21.19], [2.647, 8.14, 17.221], [4.745, 5.036, 17.724], [5.265, 4.633, 19.395], [9.873, 3.029, 20.516]]}, "run_times": ["melt and quench of 2 cells with the learned potential PET-MAD, 64 runs (172 atoms): 2,326 to 5,954 s each on 4 vCPUs (AMD EPYC, Intel Xeon).", "r²SCAN relaxation, 128 runs (172 atoms): 147 to 1,812 s each on 16 vCPUs (AMD EPYC, Intel Xeon).", "HSE06 single point, 4 runs (172 atoms): 486 to 867 s each on 16 vCPUs (AMD EPYC, Intel Xeon)."]}